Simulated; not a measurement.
{"formula": "CaPtGeO6", "space_group": "P-31c", "property": "infrared spectrum", "method": {"name": "PBEsol+U (U = 2.5 eV on Pt), from the harmonic vibrations at Γ and the Born charges", "program": "dft", "known_error": "In our tests of r²SCAN on 200 measured infrared and Raman lines of 41 crystals, half of the frequencies were within 1.6% and nine in ten within 7%, soft ones worst, but no intensity was compared with a measurement; none of those tests was on a magnet or was in PBEsol+U."}, "notes": ["By symmetry, the optical modes are 3A1g + 8Eg, seen in Raman spectra alone; 5A2u + 9Eu, seen in infrared spectra alone; and 4A1u + 5A2g, seen in neither.", "Only a few kinds of bond are examined in naming a mode's motion, so it may also stretch others.", "The lines are at their harmonic, transverse frequencies. Stability away from Γ wasn't calculated. Intensities are areas, averaged over directions and for a mole of the formula as it's written. A relative one has the largest as 100, and is null where symmetry forbids the line. Brackets give the direction of the field that is absorbed. Only the main shares of the kinetic energy are given.", "The remaining notes are on the crystal's structure and ground state.", "With spin–orbit coupling a gap in r²SCAN is usually too narrow, so it needn't be nearer the real one than the gap without.", "The magnetic orders were compared without spin–orbit coupling, which is strong on Pt, and can change which is lowest.", "r²SCAN can choose the wrong magnetic order, or give one to a crystal that really has none."], "caution": "Some of these results are doubtful; see the notes after them.", "structure": {"cell": {"a": 5.067, "c": 10.054}, "sites": [["Ca", "2b", 0, 0, 0], ["Pt", "2c", "1/3", "2/3", 0.25], ["Ge", "2d", "2/3", "1/3", 0.25], ["O", "12i", 0.0089, 0.3682, 0.6469]], "relaxed_in": "r²SCAN", "starting_structure": "a calculated one from the Alexandria database"}, "values": {"infrared_active_lines": 14, "strongest_line_cm-1": null}, "ground_state": {"method": "r²SCAN", "program": "dft", "energy_above_hull_meV_per_atom": 99, "magnetic_order": "antiferromagnetic"}, "notes_on_the_results": {"notes": ["For one entry of the Born tensor of the site Pt, PBEsol+U, on its own structure, gives −1.25 e and HSE06 gives −35.00 e. So large a difference is rare in our runs, and either calculation's Born charges may be far off, as may any figure that rests on them.", "In r²SCAN the gap is under 0.3 eV, so the crystal was relaxed again in PBEsol+U, with a U of 2.5 eV on Pt. These results are for that crystal, and the structure that is given is the one from which it began. The new cell is 0.3% smaller, and its gap on the k-mesh is 0.24 eV. In PBEsol+U the gap is only 0.20 eV, under the 0.3 eV that we ask of an infrared spectrum. So the spectrum's numbers are only as calculated, and none but the number of lines counts as a value.", "The second strongest line, at 568 cm⁻¹, is 91% as strong as the strongest, so a small error could make them change places.", "The Born charges, as means over directions and each element's atoms, are 2.36 for Ca, −0.29 for Pt, 4.09 for Ge and −1.03 for O. A line's dipole needn't follow from the mean Born charges, since their principal values run from 1.49 to 4.09 for Ca, from −1.25 to 1.63 for Pt, from 0.02 to 6.12 for Ge and from −2.63 to 0.50 for O.", "Spin–orbit coupling closes the gap in r²SCAN, so these values, which leave it out, may be far off.", "The remaining notes are on the crystal's structure and ground state.", "Without a U, the gap in r²SCAN of a compound with moments on an open d shell can be several times too narrow.", "By the formula's charges, its Pt has four 5d electrons, and in an octahedron spin–orbit coupling usually leaves such an ion with no moment (J = 0). So the real crystal may well have no moments on Pt, and no order of them. In our tests K₂OsBr₆ and Ba₂YIrO₆ kept their moments even with the coupling, though both are really non-magnetic (Warzanowski et al., doi:10.1103/PhysRevB.108.125120, 2023; and Hammerath et al., arXiv:1707.06027, 2017)."]}, "run_times": {"this_property": ["PBEsol+U single point, 9 runs (18 atoms, spin-polarised): from 11 s (32 k-points, light settings) to 85 s (48 k-points) on 4 vCPUs (Intel Xeon), summing to 5.3 min.", "PBEsol+U search for the lowest filling of the orbitals, 2 runs (18 atoms, 12 k-points, spin-polarised, light settings): 9 s each on 4 vCPUs (Intel Xeon).", "PBEsol+U relaxation (18 atoms, 108 k-points, spin-polarised, 5 steps): 13 s on 16 vCPUs (Intel Xeon).", "PBEsol+U single point with band energies, 2 runs (18 atoms, 256 k-points, spin-polarised): 26 s (bands at 73 k-points) and 31 s (bands at 28 k-points) on 16 vCPUs (Intel Xeon).", "PBEsol+U DFPT Γ-point phonons, permittivity and Born charges with their ground state (18 atoms, 256 k-points, further k-points of its own for the field's response, spin-polarised): 2.6 min on 16 vCPUs (AMD EPYC).", "Together these used 83 vCPU-minutes."]}}